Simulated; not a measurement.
{"material": "amorphous SiO₂/largely crystalline HfO₂ with an oxide layer of 50% Al and 50% Mg", "family": "dipole layers between amorphous silica and largely crystalline hafnia", "design": {"dopant": "Al", "codopant": "Mg", "share": 50}, "added_cations_1e14_per_cm2": {"Al": 3.63, "Mg": 3.63}, "method": "Learned potentials made this structure. NEP89 quenched the two films, and PET-MAD relaxed them, and then, with every mass set to 25 u, melted the middle of the stack at 5000 K, held it at 3200 K for 4.5 ps, cooled it to 1400 K in 9 ps and then to 100 K, and relaxed it. r²SCAN at 500 eV (PAW, Γ point, dipole correction) then relaxed it for up to 12 steps, towards 0.12 eV/Å. Atoms tagged 0 stayed where the potentials put them, and those tagged 2 moved as one body. The undoped stacks' and crystalline oxides' values were calculated beforehand in the DFT code, with the same PAW files. A threshold shift is the vacuum step of a blank, which is the same stack with a layer of HfO₂, less this stack's.", "check_against_measurements": "This method missed its check: for six elements, differences between mean shifts were 0.32 V off, where 0.25 was allowed and predicting no change gives 0.44. That supports a large change's direction, and not its size. The other quantities are unchecked. Measured with Al alone, in other stacks: +40 mV for each 10¹⁴/cm² (Suarez-Segovia et al., IEEE Electron Device Letters), and +0.12 V for 0.56 nm of its oxide (Zheng et al., IEEE Transactions on Electron Devices, 2022).", "limits": "There is no silicon channel, gate metal or fixed charge, and the layer was put at the interface by hand. The potentials have no explicit long-range electrostatics. PET-MAD's energies favour large dipoles more than r²SCAN's do, so it probably exaggerates differences between layers. The slab's free faces can set its gap. The melt's height is fixed by an assumed volume for each oxide, which the added thickness mostly repeats.", "note": "This is one small glass. Its step scatters from glass to glass by 0.6 to 1.2 V, depending on the layer, so only the mean of many is a prediction. A state's shares are as the DFT code divides it among the atoms, and another division would give other shares.", "zero_of_the_shifts": "The blank only adds HfO₂ to HfO₂, which should shift nothing, yet its vacuum step lies 0.26 ± 0.05 V from that of the stack with no layer, for an unknown cause. So the zero of these shifts is unsure by about that much, and those from the blank were mostly more negative than the measured ones.", "threshold_shift_of_all_cells_V": {"mean": -0.264, "standard_error": 0.083, "cells": 128, "mean_from_the_stack_with_no_layer": 0.0}, "r2SCAN": {"vacuum_step_hafnia_less_silica_eV": -1.233, "slab_gap_eV": 4.233, "highest_filled_state_shares": {"O": 0.94, "Si": 0.0, "Hf": 0.03, "Mg": 0.02, "Al": 0.01}, "lowest_empty_state_shares": {"O": 0.39, "Si": 0.0, "Hf": 0.6, "Mg": 0.0, "Al": 0.0}, "threshold_shift_V": -0.375, "largest_force_left_eV_per_angstrom": 0.099, "dopants": {"Al": {"effective_coordination_number": 4.11, "oxygen_bond_angstrom": 1.805, "share_of_its_oxygens_on_Si": 0.38, "share_of_its_oxygens_on_Hf": 0.62}, "Mg": {"effective_coordination_number": 4.2, "oxygen_bond_angstrom": 2.033, "share_of_its_oxygens_on_Si": 0.6, "share_of_its_oxygens_on_Hf": 0.4}}, "Si_O_Si_bridges": 43, "oxygens_on_one_Si": 10, "O_O_bonds": 0}, "structure_from_the_learned_potentials": {"cell_angstrom": [10.5, 10.5, 28.0], "elements": "O O O Si O Si O Si O O O Si Si O Si O Si O O Si O O O Si Si O O O Si Si O Si O Si O Si O Si O Si O O Si O Si O O O O Si O O O O O O O O O O Si O Si O Si O O O O O Si O Hf Hf O Hf O O O O O O Hf O Hf Hf O Hf O Hf O O O O O Hf Hf Hf O O Hf O Hf O O O O Hf Hf O O O Hf O O O Hf O O Hf O O O Hf O O O O O O Hf O Hf O O O Hf O O Hf O O Hf O Mg Mg Mg O Al Al Mg O Al O O O O Al O O O O", "tags": "111010011010001111101001000000111001010101100100101101010011110010001110222112122122121111221112111212121121212122121122212221212111212212121221111111111111111111", "positions_angstrom": [[2.541, 5.653, 9.894], [4.281, 1.966, 11.966], [4.396, 0.318, 9.794], [3.048, 6.274, 8.52], [5.354, 7.943, 13.046], [3.704, 4.766, 6.054], [3.866, 1.414, 7.565], [4.322, 0.459, 11.359], [9.492, 6.677, 12.465], [5.513, 8.206, 5.44], [7.043, 5.9, 12.24], [8.765, 9.824, 6.372], [5.03, 0.634, 8.382], [2.208, 0.648, 5.616], [2.275, 8.834, 11.479], [5.721, 10.311, 11.972], [5.622, 7.136, 9.115], [7.922, 7.457, 14.486], [8.302, 1.613, 9.955], [8.962, 6.721, 6.564], [3.052, 7.413, 11.623], [8.94, 5.704, 7.843], [10.147, 10.12, 5.528], [2.645, 5.797, 11.502], [7.987, 1.631, 8.359], [7.657, 6.452, 5.593], [0.04, 3.918, 9.0], [5.44, 9.821, 7.49], [5.764, 9.775, 5.883], [8.961, 4.293, 8.64], [1.898, 9.282, 9.988], [6.124, 8.695, 11.839], [0.584, 1.232, 9.5], [3.611, 1.467, 5.964], [2.461, 5.691, 5.451], [4.398, 7.74, 14.436], [8.666, 0.412, 7.562], [8.18, 2.395, 11.384], [1.766, 6.825, 7.698], [0.65, 10.066, 9.217], [6.324, 6.992, 7.637], [8.286, 4.824, 10.004], [2.992, 3.113, 12.154], [6.371, 1.542, 8.432], [6.106, 6.777, 6.032], [9.347, 0.075, 14.873], [8.414, 3.063, 7.71], [5.112, 5.533, 5.628], [9.876, 9.36, 9.854], [1.471, 6.856, 6.089], [5.986, 8.255, 10.274], [7.727, 8.502, 12.166], [4.819, 0.511, 5.288], [3.492, 6.389, 14.489], [8.879, 8.308, 6.968], [5.837, 5.705, 9.909], [3.632, 4.993, 7.675], [3.628, 3.132, 5.642], [1.333, 5.48, 12.281], [9.79, 2.936, 11.41], [8.02, 7.004, 12.953], [3.375, 8.974, 14.457], [1.202, 9.896, 6.034], [1.726, 8.403, 5.555], [6.936, 4.993, 10.889], [1.096, 9.805, 7.639], [4.09, 7.516, 8.718], [7.354, 10.024, 5.556], [6.858, 3.432, 11.34], [1.894, 2.898, 10.946], [0.459, 2.732, 10.17], [10.402, 6.494, 5.822], [4.201, 9.45, 22.278], [9.457, 9.446, 22.29], [5.347, 0.697, 22.712], [2.839, 9.565, 18.602], [2.281, 4.237, 18.894], [0.421, 2.445, 20.894], [9.414, 4.033, 18.426], [5.673, 5.949, 20.893], [5.343, 4.2, 22.707], [6.71, 9.511, 17.118], [4.197, 5.947, 22.278], [8.203, 2.446, 20.707], [5.585, 0.981, 16.659], [1.538, 0.697, 21.176], [4.417, 1.407, 15.043], [0.435, 7.736, 17.329], [9.56, 0.552, 18.313], [8.522, 5.91, 18.554], [0.424, 9.447, 20.895], [8.198, 5.949, 20.707], [1.798, 0.791, 19.136], [9.594, 2.308, 16.397], [4.902, 5.868, 17.613], [1.533, 7.696, 21.172], [6.026, 4.242, 17.391], [2.826, 2.361, 18.347], [6.966, 7.508, 18.733], [2.907, 0.702, 22.651], [0.137, 0.53, 16.404], [0.1, 7.692, 22.705], [3.102, 6.13, 18.536], [5.343, 7.698, 22.709], [8.884, 3.848, 14.245], [7.105, 0.687, 19.108], [8.161, 0.698, 22.669], [7.858, 9.268, 15.353], [4.198, 2.447, 22.28], [4.182, 8.084, 18.37], [2.946, 5.944, 20.689], [1.406, 9.568, 17.203], [1.534, 4.195, 21.173], [2.952, 9.458, 20.69], [1.882, 1.999, 16.591], [5.678, 9.45, 20.899], [8.47, 2.236, 18.499], [7.618, 5.18, 16.686], [2.904, 4.199, 22.646], [9.455, 2.443, 22.29], [0.418, 5.944, 20.89], [1.465, 0.32, 14.762], [8.158, 7.698, 22.663], [6.789, 4.198, 21.189], [0.1, 4.194, 22.708], [4.534, 2.867, 17.398], [2.951, 2.445, 20.689], [0.923, 7.81, 15.162], [2.904, 7.699, 22.641], [9.524, 7.736, 18.924], [8.239, 9.414, 18.591], [6.91, 4.26, 19.102], [9.452, 5.944, 22.289], [9.29, 9.031, 16.783], [8.157, 4.197, 22.663], [8.207, 9.455, 20.708], [9.569, 4.34, 16.025], [0.104, 0.694, 22.71], [0.664, 4.958, 14.963], [6.793, 0.699, 21.193], [3.176, 10.084, 12.006], [5.677, 2.448, 20.9], [6.788, 7.698, 21.19], [2.04, 6.354, 16.917], [5.856, 1.272, 13.463], [10.268, 4.869, 13.108], [9.812, 8.426, 11.507], [1.026, 8.878, 12.533], [1.85, 6.245, 15.124], [1.653, 9.138, 14.246], [8.582, 1.867, 14.477], [6.782, 0.466, 14.977], [5.63, 7.694, 17.454], [9.833, 6.137, 17.004], [3.701, 4.572, 11.947], [2.422, 2.753, 13.601], [4.114, 0.429, 17.929], [2.643, 1.659, 14.954], [5.458, 7.841, 15.682], [7.779, 1.578, 12.703], [7.028, 2.389, 17.006], [1.736, 7.682, 19.054]]}, "structure_after_r2SCAN": {"cell_angstrom": [10.5, 10.5, 28.0], "elements": "O O O Si O Si O Si O O O Si Si O Si O Si O O Si O O O Si Si O O O Si Si O Si O Si O Si O Si O Si O O Si O Si O O O O Si O O O O O O O O O O Si O Si O Si O O O O O Si O Hf Hf O Hf O O O O O O Hf O Hf Hf O Hf O Hf O O O O O Hf Hf Hf O O Hf O Hf O O O O Hf Hf O O O Hf O O O Hf O O Hf O O O Hf O O O O O O Hf O Hf O O O Hf O O Hf O O Hf O Mg Mg Mg O Al Al Mg O Al O O O O Al O O O O", "tags": "111010011010001111101001000000111001010101100100101101010011110010001110222112122122121111221112111212121121212122121122212221212111212212121221111111111111111111", "positions_angstrom": [[2.48, 5.728, 9.927], [4.411, 1.999, 11.782], [4.405, 0.234, 9.76], [3.048, 6.274, 8.52], [5.548, 7.975, 12.905], [3.704, 4.766, 6.054], [3.866, 1.414, 7.565], [4.453, 0.457, 11.312], [9.618, 6.542, 12.166], [5.513, 8.206, 5.44], [7.097, 5.885, 12.184], [8.765, 9.824, 6.372], [5.03, 0.634, 8.382], [2.208, 0.648, 5.616], [2.446, 8.875, 11.379], [5.889, 10.334, 11.846], [5.631, 7.134, 9.099], [8.223, 7.362, 14.306], [8.372, 1.654, 9.933], [8.962, 6.721, 6.564], [3.3, 7.493, 11.492], [8.94, 5.704, 7.843], [10.147, 10.12, 5.528], [2.835, 5.897, 11.514], [7.987, 1.631, 8.359], [7.657, 6.452, 5.593], [0.04, 3.918, 9.0], [5.44, 9.821, 7.49], [5.764, 9.775, 5.883], [8.961, 4.293, 8.64], [2.022, 9.351, 9.917], [6.312, 8.717, 11.721], [0.678, 1.265, 9.488], [3.611, 1.467, 5.964], [2.461, 5.691, 5.451], [4.625, 7.674, 14.278], [8.666, 0.412, 7.562], [8.263, 2.435, 11.358], [1.766, 6.825, 7.698], [0.728, 10.106, 9.206], [6.324, 6.992, 7.637], [8.274, 4.803, 9.989], [3.154, 3.134, 12.019], [6.371, 1.542, 8.432], [6.106, 6.777, 6.032], [9.578, 0.032, 14.629], [8.414, 3.063, 7.71], [5.112, 5.533, 5.628], [9.963, 9.402, 9.837], [1.471, 6.856, 6.089], [6.115, 8.272, 10.171], [7.911, 8.467, 12.039], [4.819, 0.511, 5.288], [3.763, 6.313, 14.182], [8.879, 8.308, 6.968], [5.82, 5.698, 9.899], [3.632, 4.993, 7.675], [3.628, 3.132, 5.642], [1.661, 5.732, 12.579], [9.874, 2.994, 11.382], [8.198, 6.923, 12.778], [3.592, 8.896, 14.391], [1.202, 9.896, 6.034], [1.726, 8.403, 5.555], [6.923, 4.966, 10.862], [1.096, 9.805, 7.639], [4.09, 7.516, 8.718], [7.354, 10.024, 5.556], [6.89, 3.412, 11.346], [1.945, 3.009, 10.905], [0.521, 2.759, 10.13], [10.402, 6.494, 5.822], [4.452, 9.376, 21.958], [9.709, 9.372, 21.97], [5.599, 0.623, 22.392], [3.078, 9.475, 18.288], [2.504, 4.156, 18.588], [0.673, 2.371, 20.574], [9.649, 3.971, 18.149], [5.924, 5.875, 20.573], [5.595, 4.126, 22.388], [6.983, 9.406, 16.876], [4.448, 5.873, 21.958], [8.455, 2.372, 20.388], [5.888, 0.901, 16.499], [1.79, 0.623, 20.856], [4.668, 1.374, 14.862], [0.716, 7.631, 16.978], [9.8, 0.481, 18.05], [8.773, 5.869, 18.273], [0.676, 9.373, 20.575], [8.45, 5.875, 20.387], [2.034, 0.702, 18.822], [9.874, 2.24, 16.161], [5.154, 5.776, 17.361], [1.785, 7.622, 20.852], [6.289, 4.176, 17.082], [3.101, 2.281, 18.098], [7.206, 7.431, 18.494], [3.159, 0.628, 22.331], [0.39, 0.469, 16.15], [0.352, 7.618, 22.386], [3.308, 6.042, 18.172], [5.594, 7.624, 22.389], [9.012, 3.8, 14.043], [7.301, 0.664, 18.746], [8.413, 0.624, 22.349], [8.11, 9.196, 15.112], [4.449, 2.373, 21.96], [4.418, 7.99, 18.093], [3.198, 5.87, 20.369], [1.673, 9.48, 16.862], [1.786, 4.121, 20.853], [3.204, 9.384, 20.371], [2.139, 1.931, 16.361], [5.93, 9.376, 20.579], [8.72, 2.178, 18.203], [7.859, 5.191, 16.437], [3.155, 4.125, 22.327], [9.707, 2.369, 21.97], [0.67, 5.87, 20.57], [1.709, 0.29, 14.502], [8.41, 7.624, 22.344], [7.04, 4.124, 20.87], [0.352, 4.12, 22.388], [4.85, 2.756, 17.226], [3.202, 2.371, 20.37], [1.107, 7.696, 14.85], [3.156, 7.625, 22.321], [9.776, 7.68, 18.627], [8.528, 9.333, 18.295], [7.156, 4.158, 18.79], [9.704, 5.87, 21.969], [9.562, 8.954, 16.496], [8.409, 4.123, 22.344], [8.459, 9.381, 20.388], [9.778, 4.268, 15.804], [0.356, 0.62, 22.391], [0.857, 4.797, 14.759], [7.044, 0.625, 20.873], [3.309, 10.113, 11.998], [5.929, 2.374, 20.58], [7.039, 7.624, 20.87], [2.32, 6.271, 16.515], [6.056, 1.26, 13.36], [10.44, 4.777, 12.908], [9.987, 8.382, 11.418], [1.195, 8.83, 12.406], [2.032, 6.115, 14.615], [1.886, 9.083, 14.098], [8.734, 1.822, 14.388], [6.992, 0.356, 14.791], [5.879, 7.577, 17.228], [10.115, 6.038, 16.765], [3.844, 4.596, 11.787], [2.648, 2.784, 13.483], [4.362, 0.329, 17.665], [2.9, 1.607, 14.76], [5.73, 7.718, 15.471], [7.918, 1.55, 12.629], [7.341, 2.368, 16.626], [1.971, 7.586, 18.72]]}, "run_times": ["melt and quench of 2 cells with the learned potential PET-MAD, 64 runs (162 atoms): 2,383 to 5,736 s each on 4 vCPUs (AMD EPYC, Intel Xeon).", "r²SCAN relaxation, 128 runs (162 atoms): 90 to 1,083 s each on 16 vCPUs (AMD EPYC, Intel Xeon).", "HSE06 single point, 4 runs (162 atoms): 473 to 665 s each on 16 vCPUs (AMD EPYC, Intel Xeon)."]}